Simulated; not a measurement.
{"material": "amorphous Ta₂O₅ on InAs", "family": "amorphous insulators on silicon, germanium and other cubic channels", "design": {"channel": "InAs", "host": "Ta", "guest": null, "share": 0.2, "nitrogen": 0}, "what": "band alignment of amorphous Ta₂O₅ and InAs(001), as the mean of 10 stacks", "method": "A stack is periodic, with two abrupt interfaces on InAs(001), and has no native oxide, interlayer, hydrogen or fixed charge. Both of the channel's faces end in In. The insulator has just enough extra anions to take the electrons of the faces' cut bonds. The insulator was melted and quenched between the faces by the learned potential PET-MAD, with every mass set to 25 u, under restraints that keep the channel whole, its back bonds free of anions, the anions apart and the film unpolarised. Then r²SCAN relaxed it for up to about eight steps at one k-point, with the channel's inner planes held, and lined up the two sides by the potentials at their atoms. The insulator's edges are medians over 6 cells of the glass alone, which PET-MAD quenched and r²SCAN relaxed. They are from PBE0 with 1/ε∞ of exact exchange, in one snapshot of PET-MAD's zero-point and 300 K vibrations. The channel's edges are HSE06's at r²SCAN's lattice, with the valence edge raised as spin–orbit coupling raises r²SCAN's. The code is our DFT code, but for the channel's lattice and spin–orbit shift and the glass's ε∞, which are VASP's. The optical permittivity is from r²SCAN in VASP.", "check_against_measurements": {"summary": "This method failed its check, against internal photoemission from one group on 12 channels and photoemission from seven groups on silicon. Between channels, a change in the insulator's conduction edge over the channel's valence edge was 0.68 eV off (root mean square), where 0.5 was allowed and predicting no change gives 0.70. A change of insulator was 0.69 eV off for electrons, against 0.64, and 0.87 for holes, against 0.92. Without silica, both were about twice as far off as predicting no change. Against internal photoemission, the conduction edges of insulators other than silica lay 0.5 eV too low on silicon, on average, and 0.5 eV too high on germanium. Barriers for holes were 0.7 eV too high on average, and Al₂O₃'s and HfO₂'s on silicon 0.9 to 2.3 eV too high. Nine of the alloy channels weren't compared, SiGe among them. The channel's gap, which the barrier for electrons subtracts, is unchecked, as are the density, the permittivity and the bonds.", "properties": {}}, "caveats": ["The potential feels no long-range field, and it sets where the ions near the interface end up, and so the interface's dipole. Melting eight pairs again in r²SCAN moved their mean barriers by up to 0.7 eV, and the standard errors leave that out.", "A stack has a gap if r²SCAN gives it over 0.3 eV at its one k-point. The others are averaged in, and the mean is unsound if they are the majority.", "By our own rule, a cell is partly crystallised if its cations' strongest Bragg peak is over half a perfect crystal's. Glassy ones have 0.15 to 0.4 of it, and some lie between.", "The hybrid's gaps of these glasses can miss those of real films by about 2 eV either way. Silica's is 9.9 eV against a measured 8.9 (Afanas'ev and Stesmans, 2000)."], "percent_of_stacks_with_a_gap": 100.0, "channel_gap_ev": 0.236, "values": {"electron_barrier_ev": 2.494, "hole_barrier_ev": 2.949, "insulator_gap_ev": 5.679, "density_g_cm3": 6.855, "optical_permittivity": 3.909}, "standard_errors_of_sampling": {"electron_barrier_ev": 0.087, "hole_barrier_ev": 0.095, "insulator_gap_ev": 0.109, "density_g_cm3": 0.17, "optical_permittivity": 0.118}, "standard_deviation_between_stacks_ev": 0.224, "with_the_glass_edges_from": {"r2scan": {"electron_barrier_ev": 1.773, "hole_barrier_ev": 2.003}, "hse06": {"electron_barrier_ev": 2.152, "hole_barrier_ev": 2.68}, "dielectric_dependent_pbe0_at_rest": {"electron_barrier_ev": 2.536, "hole_barrier_ev": 3.108}}, "partly_crystallised_but_counted_with_the_rest": {"stacks": "0 of 10", "cells_of_the_glass": "0 of 6"}, "definitions": "The barrier for holes is the channel's valence edge less the insulator's, and that for electrons is the insulator's conduction edge less the channel's. By our own rule, the glass's valence edge passes over one filled level for every 20 anions, which in oxides usually puts it 0.2 to 0.7 eV under the highest, and with nitrogen can put it further. Its conduction edge passes over up to as many empty levels that are spread over fewer than ten atoms.", "run_times": ["r²SCAN and HSE06 on the channel's crystal in our DFT code (8 atoms): 52 s on 16 vCPUs (AMD EPYC).", "melt, quench and vibrations of the glass with PET-MAD, 6 runs (98 atoms): 900 to 1,981 s each on 4 vCPUs (AMD EPYC, Intel Xeon).", "r²SCAN relaxation of the glass in our DFT code, 6 runs (98 atoms): 135 to 507 s each on 16 vCPUs (AMD EPYC, Intel Xeon).", "levels of the glass in our DFT code, once with HSE06 and twice with dielectric-dependent PBE0, 6 runs (98 atoms): 205 to 414 s each on 16 vCPUs (AMD EPYC).", "melt and quench of the insulator on the channel with PET-MAD, 10 runs (247 atoms): 694 to 2,693 s each on 16 vCPUs (AMD EPYC, Intel Xeon).", "r²SCAN relaxation of the stack in our DFT code, 10 runs (247 atoms): 261 to 708 s each on 16 vCPUs (AMD EPYC, Intel Xeon)."]}